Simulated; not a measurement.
{"film": "amorphous In–Ga oxide (In:Ga = 2:1)", "defect": "one added H", "series": "Added H atoms in amorphous In–Ga oxide (In:Ga = 2:1), from site to site", "method": "Plane-wave PAW DFT in our DFT code, at the one k-point (¼, ¼, ¼) and at the film's own fixed lattice. r²SCAN found the structures, with the middle of a smooth cutoff at 330 eV in the searches and then at 540 eV. HSE06, DD-PBE0 and HISS are single points at those structures, at 510 eV. DD-PBE0 has 1/ε∞ = 0.259 of exact exchange, by the film's calculated ε∞, and HISS is a double range-separated hybrid. An even number of electrons was relaxed without spin, and then tested for a lower magnetic state in r²SCAN, but in the hybrids only at saddles with a narrow gap. \"HSE06, relaxed\" is no single point, but has each structure converged again in HSE06. At each charge DFT relaxed starting structures about the site, and for a full shell that stayed there a learned potential proposed more. The lowest form at the site was taken, which needn't be the lowest in the cell. Where hops were searched, it then settled, step by step, into any lower minimum that it reaches with its electrons kept, either over less than 0.2 eV or, if that minimum is no hop away, by a way no higher than its lowest hop. Values are for the settled form unless they say otherwise. H was searched throughout one sphere, of radius 3.5 Å about an O, so its forms lie at different places. At +1 it's a hydroxyl. At −1 it was searched as H⁻ on metal, and separately as a hydroxyl beside two electrons that metals trap within 4.2 Å of the H, and a level takes the lower of those in each method unless it says otherwise. That second search mostly began by drawing two metals together as the O between them made way. It had no learned potential, hops or settling, so how fast its form arises is unknown, and charge 0 wasn't started from it. A formation energy has the Fermi level at the conduction edge, counts O from ½O₂ and H from ½H₂ at rest, and has Kumagai and Oba's correction for a charge's images. A level (q/q′) is the Fermi level at which those charges tie. Levels are counted from the same method's conduction edge in the perfect cell, with its atoms at rest, so a negative one is in the gap and a positive one in the band. That edge is at Γ, from a 2×2×2 mesh. Electrons that spread over more than a quarter of the atoms are the band's, and give no value. Atoms' shares and charges, lengths and harmonic wavenumbers are r²SCAN's. A free energy adds the ideal gas and three modes for each atom that comes or goes, and no other change in the film's vibrations or edges. To see whether the glass itself had relaxed, each full shell's form was undone, with any missing O put back in the best of up to 25 holes. A form one hop away wasn't, and may include such a gain. It's the end of one of the lowest few hops, and others may end lower. In, Ga and Zn count as bonded to O within 2.65, 2.35 and 2.5 Å, and to H within 2.45, 2.2 and 2.25. A bond to O is broken or made if it passes that by 0.15 Å on both sides. Coordinates are in Å from the O, the vacant site, the H or the middle of two H.", "film's_making": "The film is modelled by 8 cubic, periodic and stoichiometric cells of 180 atoms, with no surface and no hydrogen of their own. A learned potential cooled each from a melt, at 10 K/ps from 1,900 to 700 K, at no pressure. r²SCAN relaxed the cells to zero pressure, though a cube keeps a shear stress of about 1 GPa, and aged them: it put a vacancy (neutral, and +2) or a proton at each O, or a hydride beside each metal atom, relaxed, undid that and relaxed again, and kept any form that was over 0.04 eV lower with no O–O or metal–metal bond. A wider search can still find lower ones. A sputtered or ALD film isn't made so, and its structure may differ.", "known_errors": "At 34 sites r²SCAN's search was repeated with twice the effort and another seed. Of their 60 forms, 49 kept their energy within 0.05 eV. Seven came out lower, by up to 0.4 eV (about 30% of r²SCAN's gap), and four higher, by up to 0.75. Forms in five compositions were relaxed again in cells eight times as large, in r²SCAN at the lower cutoff and with no new search. Some bare vacancies then gave their electrons to the band, and fell by 0.4 to 1.5 eV (30% of r²SCAN's gap or more), so the small cell can hold forms that a film wouldn't. They were all three neutral ones whose filled level lay within 0.3 eV of the conduction edge, three of 13 from there to 0.7, and seven of nine at +1 within 0.6, but none of 13 deeper forms. With electrons kept at the defect, 39 levels moved by 0.05 eV (root mean square; 4% of that gap), and 81 formation energies by 0.06, but 20 others, in which more than five atoms move over 0.5 Å, by 0.18 (15%). At the same structures, 16 r²SCAN levels differed in VASP by 0.04 eV, and 40 formation energies by 0.07 (root mean squares; 3 and 5% of the gap). From each method's conduction edge, 29 levels lay on average 0.57 eV higher in r²SCAN than in the RPA with G₀W₀'s edge, and 0.40 higher in HSE06 (19 and 14% of G₀W₀'s gap). DD-PBE0's and HISS's differed from the RPA's by 2 and 5% of it (root mean squares), though their gaps are 17% wider. Those tests were made before the hydroxyl was searched at −1. With about twice the starts its energy stayed within 0.05 eV at 17 of 24 sites, fell at six, by up to 0.3 eV (about 25% of r²SCAN's gap), and rose at one, by 0.4. A site then also starts from the whole cell's other minima, which lowered about one in eight, by a median of 0.3 eV and up to 1.2. Others may be missed by as much. In cells eight times as large, 20 forms with two electrons trapped beside one H were relaxed again too. Five of the nine whose filled level lay over r²SCAN's conduction edge or within 0.3 eV of it gave them to the band, but none of 11 deeper ones. With their electrons kept, their levels moved by 0.05 eV (root mean square; 3% of r²SCAN's gap). With the hydroxyl, 13 r²SCAN levels differed in VASP by 0.02 eV (2% of the gap), and 11 lay on average 0.57 eV over the RPA's, HSE06's 0.36 over, DD-PBE0's 0.04 under and HISS's 0.06 over (19, 12, 1 and 2% of G₀W₀'s gap). The correction for images puts its whole charge at the H, which by a model of two point charges lowers its level by about 0.02 eV.", "lab_check": "We found no measured thermodynamic level or formation energy of this defect in an amorphous film, so those and their trends with composition are unchecked. r²SCAN and HSE06 make H a shallow donor in crystalline ZnO, In₂O₃ and β-Ga₂O₃, as H or muonium is observed to be, while DD-PBE0 and HISS put its (+1/−1) level 0.3 eV under β-Ga₂O₃'s conduction edge. In dense amorphous InGaZnO₄ each method makes the lowest H⁺ stabler than the lowest H⁻ up to the conduction edge, in all eight cells, and in HSE06 no neutral atom was stable at any of 58 sites, as measured carriers and muons imply. A hydroxyl beside two trapped electrons, which was searched after that check, is stabler than the cell's lowest H⁺ at the edge in one of them in DD-PBE0 and HISS, and in none in r²SCAN or HSE06. With no bar set, H⁻'s filled level there (at the 50 or so sites where it stood out from the valence band) was on average 27% shallower in HSE06 than a measured state that grows with H but may be OH's, and 3 to 6% deeper in HISS and DD-PBE0. Five of hydrogen's harmonic wavenumbers in crystalline ZnO and In₂O₃ were 5.3% from measured ones in r²SCAN (root mean square, with the stretches' anharmonicity taken out), which just misses our bar of 5%. HSE06's gap of amorphous InGaZnO₄ is 21% under measured ones, and DD-PBE0's and HISS's are 8 to 9% over.", "cell": {"atoms": "In48 Ga24 O108", "side_Å": 13.15, "film's_density_g/cm³": 6.44}, "site": "cell 2, site 101, an O that was chosen at random, apart from its cell's others", "cell's_gap_eV": {"r²SCAN": 1.54, "HSE06": 2.53, "DD-PBE0": 3.31, "HISS": 3.49, "HSE06, relaxed": 2.58}, "calculated_static_permittivity_in_the_correction": 14.8, "charges": [{"charge": "+1", "starting_structures": "64, of which 8 went to another place or bonding", "hydrogen_is": "a hydroxyl", "hydrogen": [{"nearest_O_Å": 0.98, "next_O_Å": 2.24, "between_those_O_Å": 3.16, "nearest_O's_metals": "In at 2.19 Å (6 O), In at 2.23 Å (6 O), In at 2.40 Å (5 O)", "Bader_charge_e": 0.6}], "from_the_chosen_site_Å": 2.66, "film's_change": {"furthest_move": "O by 0.76 Å", "move_over_0.5_Å": "1 O and 1 In", "bonds_broken": "3 In–O", "bonds_made": "3 In–O"}, "atoms_within_3.5_Å_xyz": "H 0.00 0.00 0.00; O -0.77 0.20 0.57; O 1.50 -1.33 -1.01; In -2.29 0.68 -0.92; In -0.56 -1.31 2.19; O -1.18 -0.45 -2.33; O 1.45 1.38 -2.01; In -0.75 2.54 1.12; O -1.12 2.50 -0.94; O 0.87 0.35 2.75; O 0.62 -2.85 1.13; In 0.14 -1.98 -2.52; Ga 2.31 -2.42 0.29; O 1.21 3.15 0.59; In 3.14 -0.04 -1.45", "H's_wavenumbers_cm⁻¹": [3513, 975, 799], "formation_energy_eV": {"r²SCAN": -1.0, "HSE06": -0.83, "DD-PBE0": -0.49, "HISS": -0.43, "HSE06, relaxed": -0.78}, "of_which_the_images'_correction_in_r²SCAN_eV": 0.08, "to_add_for_a_free_energy_eV": {"for its H, against 0.05 bar of H₂": {"100 °C": 0.44}}}, {"charge": "0", "searched_without": "any start from the hydroxyl beside trapped electrons, which with one electron may be a form too, and the lowest", "starting_structures": "2, of which 2 gave electrons to the conduction band", "no_form": "r²SCAN found none here, and the hybrids weren't tried."}, {"charge": "−1", "searched_as": "H⁻ on metal", "starting_structures": "45, of which 6 went to another place or bonding and 15 gave electrons to the conduction band", "hydrogen_is": "H on metal", "hydrogen": [{"nearest_O_Å": 2.4, "its_metals": "In at 1.87 Å (5 O), In at 1.99 Å (5 O), In at 2.43 Å (5 O)", "Bader_charge_e": -0.47}], "from_the_chosen_site_Å": 3.22, "film's_change": {"furthest_move": "O by 1.03 Å", "move_over_0.5_Å": "1 O", "bonds_broken": "1 In–O", "bonds_made": "1 In–O"}, "atoms_within_3.5_Å_xyz": "H 0.00 0.00 0.00; In 0.59 -1.53 0.90; In 0.34 0.36 -1.92; O 2.15 0.10 1.06; O -1.06 -1.24 -1.79; In 1.22 1.96 0.78; Ga -1.86 0.78 1.78; O 0.74 2.31 -1.19; O -0.85 2.24 1.28; O -1.01 -0.70 2.42; O -1.75 1.34 -2.00; O -2.97 -0.19 0.52; O 1.51 -2.58 -0.67; O -0.90 -3.02 0.68; Ga 0.13 -2.63 -1.89; In -3.04 -0.22 -1.63; In -1.23 3.13 -0.90; O 2.48 0.25 -2.44", "H's_wavenumbers_cm⁻¹": [1420, 944, 787], "highest_filled_Kohn–Sham_level_with_over_8%_on_H,_where_near_or_over_the_valence_edge_eV": {"r²SCAN": -1.01, "HSE06": -1.85, "DD-PBE0": -2.61, "HISS": -2.69, "HSE06, relaxed": -1.89}, "formation_energy_eV": {"r²SCAN": 2.07, "HSE06": 1.97, "DD-PBE0": 1.63, "HISS": 1.63, "HSE06, relaxed": 1.91}, "of_which_the_images'_correction_in_r²SCAN_eV": 0.09, "to_add_for_a_free_energy_eV": {"for its H, against 0.05 bar of H₂": {"100 °C": 0.31, "250 °C": 0.43}}}, {"charge": "−1", "searched_as": "a hydroxyl beside two trapped electrons", "starting_structures": "96, of which 72 gave electrons to the conduction band, 5 went to another place or bonding and 1 trapped their charge elsewhere in the film. The structure given was relaxed from a minimum of another search in this cell", "hydrogen_is": "a hydroxyl", "hydrogen": [{"nearest_O_Å": 0.989, "next_O_Å": 1.73, "between_those_O_Å": 2.7, "nearest_O's_metals": "Ga at 1.91 Å (4 O), Ga at 2.24 Å (5 O), In at 2.48 Å (6 O)", "Bader_charge_e": 0.6}], "trapped_electrons": {"of_the_highest_filled_level": "In with 4 O has 20% (and gains 0.56 e), In with 4 O has 17% (and gains 0.53 e)", "closest_of_those_metals": "In–In at 2.95 Å, against 3.73 in the perfect film"}, "from_the_chosen_site_Å": 2.93, "film's_change": {"furthest_move": "O by 1.85 Å", "move_over_0.5_Å": "1 O and 2 In", "bonds_broken": "4 In–O", "bonds_made": "2 In–O and 2 Ga–O"}, "atoms_within_3.5_Å_xyz": "H 0.00 0.00 0.00; O -0.68 -0.69 -0.21; O 0.82 1.44 0.50; Ga -1.37 -1.36 1.44; In -1.28 1.78 1.08; Ga -1.61 0.39 -1.94; O 2.29 -1.12 0.11; Ga 2.31 0.50 1.01; In 1.10 -1.74 -1.57; O -0.03 -0.23 -2.62; O -1.57 1.94 -0.97; O -2.09 0.23 2.12; O -0.02 -1.42 2.65; In 1.03 3.05 -0.98; O 0.34 -3.35 0.55", "H's_wavenumbers_cm⁻¹": [3203, 1162, 1004], "trapped_electrons'_Kohn–Sham_level_eV": {"r²SCAN": -0.08, "HSE06": -0.56, "DD-PBE0": -1.26, "HISS": -1.02, "HSE06, relaxed": -0.79}, "formation_energy_eV": {"r²SCAN": 1.1, "HSE06": 0.85, "DD-PBE0": 0.52, "HISS": 0.56, "HSE06, relaxed": 0.76}, "of_which_the_images'_correction_in_r²SCAN_eV": 0.04, "to_add_for_a_free_energy_eV": {"for its H, against 0.05 bar of H₂": {"100 °C": 0.45}}, "relaxed_at_+1,_in_r²SCAN_at_the_lower_cutoff": {"over_the_form_given_at_+1_eV": 0.32, "film's_furthest_atom_from_its_first_place_Å": 1.28}}], "level_(+1/−1)_from_the_conduction_edge_eV": {"r²SCAN": 1.05, "HSE06": 0.84, "DD-PBE0": 0.5, "HISS": 0.5, "HSE06, relaxed": 0.77}, "that_level_with_each_form_at_−1_eV": {"searched as H⁻ on metal": {"r²SCAN": 1.53, "HSE06": 1.4, "DD-PBE0": 1.06, "HISS": 1.03, "HSE06, relaxed": 1.34}, "searched as a hydroxyl beside two trapped electrons": {"r²SCAN": 1.05, "HSE06": 0.84, "DD-PBE0": 0.5, "HISS": 0.5, "HSE06, relaxed": 0.77}}, "stable_charge_at_the_conduction_edge,_before_any_hop": {"r²SCAN": "+1", "HSE06": "+1", "DD-PBE0": "+1", "HISS": "+1", "HSE06, relaxed": "+1"}, "those_methods_agree_on_it": true, "notes": ["In the second form at −1, in r²SCAN, the highest filled level lies over the conduction edge or within 0.3 eV of it, so in a larger cell the band may take its electrons.", "In the second form at −1, the film doesn't go back once the defect is undone, but in r²SCAN stays 0.28 eV over where it began."], "note_on_the_runs": "A run of rough relaxations has up to four, with the time of all and the steps of the longest.", "run_times": ["rough r²SCAN relaxations of a search, in our DFT code, 30 runs (180 to 181 atoms): 46 to 504 s each on 8 vCPUs (AMD EPYC, Intel Xeon).", "relaxations with a learned potential, and not DFT, 2 runs (181 atoms): 4 to 8 s each on one shared H100.", "rough r²SCAN relaxations of a search, in our DFT code, 31 runs (180 to 181 atoms): 119 to 3,225 s each on 4 vCPUs (AMD EPYC, Intel Xeon).", "r²SCAN relaxation and single point, in our DFT code, 6 runs (180 to 181 atoms): 203 to 426 s each on 8 vCPUs (AMD EPYC, Intel Xeon).", "single points in HSE06, DD-PBE0, HISS, with the search for lower states, in our DFT code, 2 runs (181 atoms): 1,417 to 2,155 s each on 16 vCPUs (Intel Xeon).", "HSE06 relaxation and single point, in our DFT code, 2 runs (181 atoms): 744 to 937 s each on 16 vCPUs (Intel Xeon).", "r²SCAN force constants by finite differences, in our DFT code, 3 runs (181 atoms): 231 to 435 s each on 8 vCPUs (AMD EPYC, Intel Xeon).", "the molecule H₂ in each method, in our DFT code (2 atoms): 61 s on one H200.", "single points in HSE06, DD-PBE0, HISS, with the search for lower states, in our DFT code (181 atoms): 53 s on one H100.", "HSE06 relaxation and single point, in our DFT code (181 atoms): 25 s on one H100.", "single points in HSE06, DD-PBE0, HISS, with the search for lower states, in our DFT code (180 atoms): 37 s on one H200.", "HSE06 relaxation and single point, in our DFT code (180 atoms): 24 s on one H200.", "single points in r²SCAN, HSE06, DD-PBE0, HISS, with the search for lower states, in our DFT code (180 atoms): 130 s on one H200.", "single points in HSE06, with the search for lower states, in our DFT code (180 atoms): 37 s on one H200."]}